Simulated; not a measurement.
{"guest": "B", "face": "ZrSi₂(021)", "about": "B on the face and between the atoms under it. That bears on whether it gathers at the face of a growing film of ZrSi2, or is buried in it. The face was cut from the crystal with a = 3.70, b = 14.79, c = 3.67 Å, with Si outermost.", "coverage": "1 B atom in the cell, or 1.6 on each nm²", "method": "Plane-wave PAW DFT in VASP 6.6.1, with its usual datasets at 450 eV. rev-vdW-DF2 made the structures, from the proposals of the learned potential PET-MAD. RPBE, BEEF-vdW and r²SCAN+rVV10 are single points on those, with all lengths scaled to each one's own lattice. The face is an ideal one, in a small cell with no other defect, and energies are electronic unless they say otherwise. The slab is Zr16Si32, 12.2 Å thick with its lowest 16 atoms held, in a cell of 0.61 nm² by 25.7 Å. Its k-mesh is 3×3 for structures and 4×5 shifted for energies, which are extrapolated from a Gaussian smearing of 0.2 eV, and have a dipole correction. The slab's runs have no spin, and each state was tested for a magnet from one start in rev-vdW-DF2. Against rev-vdW-DF2's, lengths are +0.7% in RPBE, +0.0% in BEEF-vdW, -0.2% in r²SCAN+rVV10. A depth is measured from the surface that a ball of radius 4 Å traces as it rolls over the film's nuclei. An atom is on the face where that is negative, shallow down to 2.58 Å, and deep from there to 5.16 Å.", "search": "PET-MAD relaxed 224 starts of the atom, on the face and under it, and found 22 minima that leave the other atoms on their sites. DFT relaxed the lowest few of each zone. A zone's state is the lowest that ended there. Any structure in which whole planes of the film had slid was set aside, even if lower, since these values are for the unfaulted film. PET-MAD then tried 71 bands between near minima, and 48 pushes of the atom. A top is the highest saddle that DFT converged on the lowest route that was found between two states, and was followed down on both sides. A route may begin at any site on the face whose depth is less than −0.8 Å, since moves along the face are taken to be easier. A lower state or route may exist, and a hop this near the face needn't have the bulk's barrier.", "known_errors": ["Our check against measurements, mostly quoted ones, had only lone atoms in pure metals, with no halogen and only two on a lattice site. It added the interstitials' zero-point energies. For the deepest H's energy against the enthalpy of solution in the bulk, in 14 cases (H), rev-vdW-DF2 was off by a mean 0.11 eV (24% of their mean size), and by 21% in the changes between them, which met our mark. The first figure is 42% in RPBE, 52% in BEEF-vdW and 23% in r²SCAN+rVV10. For the face's state against the deepest, beside the enthalpy of segregation, in 15 cases (C, S, Si and H), rev-vdW-DF2 was off by a mean 0.29 eV (23% of their mean size), and by 56% in the changes between them, which missed our mark. The first figure is 25% in RPBE, 25% in BEEF-vdW and 30% in r²SCAN+rVV10. Those on a lattice site were off by 0.70 eV (50%) and 0.75 eV (79%), against measurements that we had marked beforehand as weak.", "For the barriers against measured ones, most of which are of diffusion in the bulk and were set beside the inner hop's, in 15 cases (C, H, N and O), rev-vdW-DF2 was off by a mean 0.24 eV (18% of their mean size), and by 34% in the changes between them, which missed our mark. The first figure is 17% in RPBE, 19% in BEEF-vdW and 19% in r²SCAN+rVV10.", "In random samples, the differences between a case's states and tops moved by a mean 0.01 eV (1% of their mean size) and at most 0.10 eV, in 174 cases, with two more k-points each way in rev-vdW-DF2. Lone atoms' formation energies then moved by a mean 0.01 eV (1% of their mean size) and at most 0.14 eV, in 171 cases. The Bader charges' grid wasn't tested.", "Our DFT code, a second code with its own datasets, differed on the energies between states and tops by a mean 0.02 eV (1% of their mean size) and at most 0.14 eV, in 122 cases, and in r²SCAN+rVV10 by a mean 0.02 eV (1% of their mean size) and at most 0.15 eV, in 122 cases. It didn't repeat the formation energies.", "On lattice sites, a larger slab moved those differences in rev-vdW-DF2 by a mean 0.11 eV (13% of their mean size) and at most 0.53 eV, in 18 cases, and the formation energies by a mean 0.09 eV (5% of their mean size) and at most 0.59 eV, in 20 cases.", "Between the atoms, a larger slab moved those differences in rev-vdW-DF2 by a mean 0.08 eV (4% of their mean size) and at most 0.37 eV, in 9 cases, and the formation energies by a mean 0.05 eV (4% of their mean size) and at most 0.20 eV, in 9 cases.", "With three times the starts, on the same potential, 1 of 119 states and 1 of 15 tops were new or over 0.05 eV lower."], "states": {"on the face": {"formation_energy_eV": {"from": "BH3 less 3/2 H2, in the gas", "rev-vdW-DF2": -0.77, "RPBE": -0.52, "BEEF-vdW": -0.59, "r²SCAN+rVV10": -0.75, "range": "0.25 eV, 38% of their mean size", "signs": "agree"}, "in_rev-vdW-DF2": {"depth_Å": -0.74, "height_over_the_clean_face's_outermost_atoms_Å": 0.22, "nearest_neighbours_Å": {"Si": [1.9, 1.94], "Zr": [2.43, 2.44]}, "bader_charge_e": -1.65, "largest_move_of_a_film_atom_Å": 0.16, "strain_energy_of_the_film_without_its_guests_on_the_structures_mesh_eV": 0.17, "wavenumbers_cm-1": "373 380 810", "it_and_its_neighbours_Å": "B 0.00 0.00 0.22; Si 1.79 0.40 -0.26; Si -1.89 -0.42 0.13; Zr 0.16 -1.89 -1.30; Zr -0.65 1.80 -1.29"}}, "shallow": {"formation_energy_eV": {"from": "BH3 less 3/2 H2, in the gas", "rev-vdW-DF2": 0.13, "RPBE": 0.35, "BEEF-vdW": 0.25, "r²SCAN+rVV10": 0.21, "range": "0.22 eV, 94% of their mean size", "signs": "agree"}, "energy_over_that_on_the_face_eV": {"rev-vdW-DF2": 0.9, "RPBE": 0.88, "BEEF-vdW": 0.84, "r²SCAN+rVV10": 0.96, "range": "0.12 eV, 13% of their mean size", "signs": "agree"}, "in_rev-vdW-DF2": {"depth_Å": 1.87, "height_over_the_clean_face's_outermost_atoms_Å": -2.51, "nearest_neighbours_Å": {"Si": [2.07, 2.17, 2.19, 2.23, 2.23]}, "bader_charge_e": -1.29, "largest_move_of_a_film_atom_Å": 0.31, "strain_energy_of_the_film_without_its_guests_on_the_structures_mesh_eV": 0.42, "wavenumbers_cm-1": "279 351 474", "it_and_its_neighbours_Å": "B 0.00 0.00 -2.51; Si -1.83 -0.41 -3.39; Si 1.76 0.41 -3.71; Si 0.17 0.04 -0.32; Si 0.45 2.07 -1.82; Si 1.30 -1.67 -1.81"}}, "deep": {"formation_energy_eV": {"from": "BH3 less 3/2 H2, in the gas", "rev-vdW-DF2": 0.79, "RPBE": 1.0, "BEEF-vdW": 0.9, "r²SCAN+rVV10": 0.9, "range": "0.21 eV, 23% of their mean size", "signs": "agree"}, "energy_over_that_on_the_face_eV": {"rev-vdW-DF2": 1.56, "RPBE": 1.52, "BEEF-vdW": 1.49, "r²SCAN+rVV10": 1.65, "range": "0.16 eV, 10% of their mean size", "signs": "agree"}, "in_rev-vdW-DF2": {"depth_Å": 4.77, "height_over_the_clean_face's_outermost_atoms_Å": -5.78, "nearest_neighbours_Å": {"Si": [2.04, 2.2, 2.22, 2.23, 2.24]}, "bader_charge_e": -1.25, "largest_move_of_a_film_atom_Å": 0.2, "strain_energy_of_the_film_without_its_guests_on_the_structures_mesh_eV": 0.32, "wavenumbers_cm-1": "260 341 459", "it_and_its_neighbours_Å": "B 0.00 0.00 -5.78; Si -1.80 -0.40 -6.68; Si 1.81 0.42 -6.95; Si 0.17 0.05 -3.57; Si 1.42 -1.63 -5.23; Si 0.58 2.09 -5.24"}}}, "barriers": {"rates": "By transition-state theory for one atom, at kT/h over the highest in free energy of the top and the two states, with no tunnelling or count of equivalent paths. Only that atom vibrates, harmonically and as in rev-vdW-DF2, with modes under 50 cm⁻¹ raised to that. At a top it has the two modes across its own motion.", "°C": [200, 300, 400], "from the face to the shallow state": {"route": "PET-MAD's route has 2 saddles, of which DFT tried the highest 2.", "inward": {"barrier_eV": {"rev-vdW-DF2": 1.29, "RPBE": 1.3, "BEEF-vdW": 1.27, "r²SCAN+rVV10": 1.44, "range": "0.17 eV, 13% of their mean size"}, "rev-vdW-DF2_zero_point_change_to_the_top_eV": -0.05, "rev-vdW-DF2_prefactor_at_300_°C_per_s": "1.1e+13", "log10_rate_constant_per_s": {"rev-vdW-DF2": [-0.3, 2.1, 3.8], "RPBE": [-0.3, 2.1, 3.7], "BEEF-vdW": [0.0, 2.3, 4.0], "r²SCAN+rVV10": [-1.8, 0.8, 2.7], "range": [1.8, 1.5, 1.3]}}, "outward": {"no_single_barrier_or_rate": "In rev-vdW-DF2 on the structures' mesh, the route passes a minimum 0.30 eV under this state, at a depth of 0.0 Å, from which it has to climb 0.67 eV. That minimum would hold the atom, and the top's height wouldn't give the time that this way takes.", "top_over_this_state_eV": {"rev-vdW-DF2": 0.39, "RPBE": 0.42, "BEEF-vdW": 0.43, "r²SCAN+rVV10": 0.48, "range": "0.09 eV, 21% of their mean size"}}, "top_in_rev-vdW-DF2": {"depth_Å": 1.2, "height_over_the_clean_face's_outermost_atoms_Å": -1.89, "nearest_neighbours_Å": {"Si": [2.07, 2.12, 2.15, 2.3], "Zr": [2.55]}, "bader_charge_e": -1.27, "largest_move_of_a_film_atom_Å": 0.72, "strain_energy_of_the_film_without_its_guests_on_the_structures_mesh_eV": 0.66, "wavenumbers_cm-1": "343 382", "it_and_its_neighbours_Å": "B 0.00 0.00 -1.89; Si 0.56 -0.56 0.03; Si 0.61 2.03 -1.88; Si -1.56 -0.43 -3.31; Si 1.50 -1.74 -2.00; Zr -2.08 1.35 -1.28"}, "minima_on_its_two_sides_in_rev-vdW-DF2": {"outer": {"is": "with one of the film's atoms moved by over 1.5 Å", "depth_Å": -0.02, "eV_against_the_top_on_the_structures_mesh": -0.68}, "inner": {"is": "shallow", "depth_Å": 1.88, "eV_against_the_top_on_the_structures_mesh": -0.38}}}, "from the shallow state to the deep state": {"route": "PET-MAD's route has 5 saddles, of which DFT tried the highest 2. DFT tried the tops of 3 routes.", "inward": {"no_single_barrier_or_rate": "In rev-vdW-DF2 on the structures' mesh, the route passes a minimum 0.27 eV under this state, at a depth of 1.7 Å, from which it has to climb 1.52 eV. That minimum would hold the atom, and the top's height wouldn't give the time that this way takes.", "top_over_this_state_eV": {"rev-vdW-DF2": 1.29, "RPBE": 1.26, "BEEF-vdW": 1.32, "r²SCAN+rVV10": 1.36, "range": "0.10 eV, 8% of their mean size"}}, "outward": {"barrier_eV": {"rev-vdW-DF2": 0.62, "RPBE": 0.61, "BEEF-vdW": 0.67, "r²SCAN+rVV10": 0.68, "range": "0.07 eV, 11% of their mean size"}, "rev-vdW-DF2_zero_point_change_to_the_top_eV": -0.01, "rev-vdW-DF2_prefactor_at_300_°C_per_s": "4.5e+12", "log10_rate_constant_per_s": {"rev-vdW-DF2": [6.1, 7.2, 8.0], "RPBE": [6.2, 7.3, 8.1], "BEEF-vdW": [5.6, 6.9, 7.7], "r²SCAN+rVV10": [5.5, 6.8, 7.6], "range": [0.7, 0.5, 0.5]}}, "top_in_rev-vdW-DF2": {"depth_Å": 3.65, "height_over_the_clean_face's_outermost_atoms_Å": -4.56, "nearest_neighbours_Å": {"Si": [1.94, 2.1, 2.1], "Zr": [2.55]}, "bader_charge_e": -1.36, "largest_move_of_a_film_atom_Å": 1.11, "strain_energy_of_the_film_without_its_guests_on_the_structures_mesh_eV": 1.81, "wavenumbers_cm-1": "445 532", "it_and_its_neighbours_Å": "B 0.00 0.00 -4.56; Si -0.87 -0.21 -2.85; Si 1.04 -1.68 -5.28; Si 0.23 1.96 -5.27; Zr 2.48 0.56 -4.32"}, "minima_on_its_two_sides_in_rev-vdW-DF2": {"outer": {"is": "with one of the film's atoms moved by over 1.5 Å", "depth_Å": 2.95, "eV_against_the_top_on_the_structures_mesh": -0.3}, "inner": {"is": "deep", "depth_Å": 4.76, "eV_against_the_top_on_the_structures_mesh": -0.61}}}}, "doubts": ["Some of these results are doubtful; see the notes after them."], "notes_on_the_results": {"doubts": ["The shallow state isn't the lowest that was found. A structure with one of the film's atoms moved by over 1.5 Å lies 0.27 eV lower, in rev-vdW-DF2 on the structures' mesh, and such structures weren't sought for themselves.", "The deep state isn't the lowest that was found. A structure with one of the film's atoms moved by over 1.5 Å lies 0.88 eV lower, in rev-vdW-DF2 on the structures' mesh, and such structures weren't sought for themselves."]}, "run_times": ["rev-vdW-DF2 single points on a crystal at several volumes in VASP (6 atoms): 877 s on 16 vCPUs (AMD EPYC).", "RPBE single points on a crystal at several volumes in VASP (6 atoms): 248 s on 16 vCPUs (Intel Xeon).", "BEEF-vdW single points on a crystal at several volumes in VASP (6 atoms): 932 s on 16 vCPUs (Intel Xeon).", "r²SCAN+rVV10 single points on a crystal at several volumes in VASP (6 atoms): 2,069 s on 16 vCPUs (AMD EPYC).", "a search with the learned potential PET-MAD, 6 runs (48 to 49 atoms): 8 to 3,555 s each on 16 vCPUs (AMD EPYC).", "rev-vdW-DF2 relaxation of a slab in VASP, with the learned potential PET-MAD choosing the steps, 13 runs (48 to 49 atoms): 205 to 1,151 s each on 16 vCPUs (AMD EPYC, Intel Xeon).", "rev-vdW-DF2 single point on a slab in VASP, with Bader's charges by critic2, 7 runs (48 to 49 atoms): 302 to 579 s each on 16 vCPUs (AMD EPYC, Intel Xeon).", "RPBE, BEEF-vdW and r²SCAN+rVV10 single points on a slab in VASP, 6 runs (48 to 49 atoms): 1,363 to 2,404 s each on 16 vCPUs (AMD EPYC, Intel Xeon).", "rev-vdW-DF2 test for spin in VASP (48 atoms): 939 s on 16 vCPUs (AMD EPYC).", "rev-vdW-DF2 test for spin, force constants of a guest, and single point without it in VASP, 5 runs (49 atoms): 1,005 to 2,773 s each on 16 vCPUs (AMD EPYC, Intel Xeon).", "rev-vdW-DF2 search for a saddle in VASP, with the learned potential PET-MAD choosing the steps, 10 runs (49 atoms): 788 to 1,790 s each on 16 vCPUs (AMD EPYC, Intel Xeon).", "rev-vdW-DF2 relaxations from a saddle's two sides in VASP, with the learned potential PET-MAD choosing the steps, 3 runs (49 atoms): 1,460 to 2,131 s each on 16 vCPUs (AMD EPYC, Intel Xeon).", "rev-vdW-DF2 band between two minima in VASP, with the learned potential PET-MAD choosing the steps (49 atoms): 7,644 s on 32 vCPUs (AMD EPYC).", "rev-vdW-DF2 relaxation of a molecule, and its single points in four functionals, in VASP, 2 runs (2 to 4 atoms): 132 to 462 s each on 16 vCPUs (AMD EPYC)."]}